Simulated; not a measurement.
{"formula": "Li2MgW2O8", "space_group": "P-1", "property": "refractive index and optical absorption", "method": {"name": "r²SCAN by independent particles, moved to HSE06's gap, without excitons, local fields, phonons or spin–orbit coupling", "program": "dft", "known_error": "In our tests on 54 crystals with direct gaps over 1.2 eV, it missed the refractive index measured below the gap by 3% on average, while Abbe numbers were about a quarter too high, and absorption near the edge was often only half the measured."}, "notes": ["If p, d or f levels of W form a band edge, spin–orbit coupling mixes them, which can brighten a weak or forbidden transition, though not one that parity forbids, and can shrink the spread between polarisations.", "The onsets share the error of HSE06's gap. In our tests on 35 oxides of early transition metals to which it gave over 4 eV, HSE06's gap was always wider than the measured one, mostly an edge of absorption, by 1.0 eV on average.", "Coordinates of k are in the reciprocal axes of the conventional cell.", "The remaining notes are on the crystal's structure and ground state.", "In a wide-gap oxide of Ti, V, Nb, Ta, Mo or W, the gap in r²SCAN is typically 0 to 15% below the measured edge of absorption, by our tests."], "values": {"refractive_index_at_long_wavelengths": 2.06, "electronic_permittivity": 4.24, "refractive_index_at_589_nm": 2.11, "refractive_index_at_589_nm_by_polarisation": {"at 26° from c": 2.04, "at 19° from a": 2.13, "at 55° from b": 2.16}, "birefringence_at_long_wavelengths": 0.108, "birefringence_at_589_nm": 0.121, "abbe_number": 31, "onset_of_direct_absorption_at_1_per_μm_eV": 5.29, "onset_above_band_gap_eV": 0.13, "onset_of_direct_absorption_at_10_per_μm_eV": 5.34, "direct_absorption_at_589_nm_per_μm": 0, "efficiency_of_an_ideal_solar_cell_0.5_μm_thick_by_direct_absorption_percent": 0.0}, "structure": {"cell": {"a": 4.92, "b": 5.618, "c": 5.861, "alpha": 108.92, "beta": 91.62, "gamma": 115.59}, "sites": [["Li", "2i", 0.4712, 0.9309, 0.2563], ["Mg", "1a", 0, 0, 0], ["W", "2i", 0.2351, 0.465, 0.6667], ["O", "2i", 0.013, 0.7512, 0.1899], ["O", "2i", 0.0502, 0.7214, 0.6675], ["O", "2i", 0.4536, 0.2751, 0.5432], ["O", "2i", 0.4689, 0.2414, 0.0792]], "relaxed_in": "r²SCAN", "starting_structure": "a calculated one from the Open Quantum Materials Database"}, "ground_state": {"method": "r²SCAN", "program": "dft", "energy_above_hull_meV_per_atom": 0, "magnetic_order": "none"}, "notes_on_the_results": {"notes": ["Every transition is moved up by 1.08 eV, which makes the least direct gap 5.29 eV, as in HSE06. The band gap in HSE06 is 5.16 eV, and without phonons nothing is absorbed between the two.", "The transition across r²SCAN's least direct gap, at a point near k = (−0.17, 0.43, 0.3), is weak: its Kane energy 2|p|²/m is 0.67 eV, as a mean over polarisations. The first transition at that point whose mean Kane energy is 1 eV or more lies 1.50 eV higher. But absorption is strong just above that gap, so the transition across the least direct gap doesn't describe the edge.", "Some polarisation reaches 1 per μm at 5.29 eV, and at 5.47 eV all of them do, a spread of 0.18 eV. The first polarisation lies at 51° from c and the last at 37° from a, 89° apart.", "Up to 12 eV, the mean ε₂, smoothed by 0.1 eV, has peaks of 7.8 at 6.8 eV and 4.9 at 11.2 eV."]}, "run_times": {"this_property": ["HSE06 single point with band energies (13 atoms, 48 k-points, bands at 7 k-points): 16 s on 16 vCPUs (Intel Xeon).", "r²SCAN single point with independent-particle optics (13 atoms, 120 k-points, 60-point k-mesh for the optics, 89 bands, k·p interpolation between the k-points): 2.6 min on 4 vCPUs (Intel Xeon).", "r²SCAN single point with independent-particle optics (13 atoms, 120 k-points, 1 k-point for the optics, 31 empty bands): 18 s on 4 vCPUs (Intel Xeon).", "Together these used 16 vCPU-minutes."]}}